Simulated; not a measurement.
{"formula": "Sc2Ga2Al3", "space_group": "C2/m", "property": "orbital make-up of the electronic states", "method": {"name": "r²SCAN, with Löwdin's projections of the states", "program": "our DFT code", "known_error": "In our tests on 61 crystals, our DFT code and VASP agreed within 0.05 eV on a centre and 1 point on a share nine times in ten, but another choice of orbitals often changes a share by 10 to 60% of itself, and typically moves a centre by 0.1 eV, or by 0.3 for an early metal's d and 0.7 for a metal's p."}, "notes": ["Our DFT code projects the states on free atoms' orbitals, made orthogonal by Löwdin's method, and our own script averages over energy, so counts and shares are approximate.", "A shell's centre is the mean energy of the middle 80% of its filled states, over all its element's atoms, and its marks are the means around their 10% and 90% points. Its count includes its share of the bonds, so a formally empty shell has one too.", "Energies are from the Fermi level, and states are counted down to −17 eV. A shell may have gaps between its marks, so its centre is a mean and needn't be a level. Weight in a distant band can pull a mark far out, and the centre too.", "Densities of states are of both spins, and are converged to about 5%, except beside narrow peaks and in dips. Those at the Fermi level are averaged over about 0.1 eV, so beside a steep edge they take in its tail.", "The rest of the states lies in shells that aren't named, such as most elements' outer s, or in no orbital, as between the atoms. Most metals' empty p shells aren't projected on, so their neighbours' counts and shares take in part of that weight.", "The d shell of Sc is wide enough to take in part of the neighbours' states, so its weight in the filled states and at the Fermi level can be too high."], "structure": {"cell": {"a": 9.85, "b": 4.015, "c": 6.371, "beta": 98.23}, "sites": [["Sc", "4i", 0.3851, 0, 0.6765], ["Ga", "4i", 0.0988, 0, 0.6384], ["Al", "2a", 0, 0, 0], ["Al", "4i", 0.3029, 0, 0.137]], "relaxed_in": "r²SCAN", "starting_structure": "a calculated one from the Alexandria database"}, "values": {"filled_shells": {"Sc 3d": {"electrons_per_atom": 1.9, "centre_eV": -1.64, "lower_mark_eV": -5.4, "upper_mark_eV": -0.2}, "Ga 4s": {"electrons_per_atom": 1.0, "centre_eV": -6.95, "lower_mark_eV": -9.6, "upper_mark_eV": -2.6}, "Ga 4p": {"electrons_per_atom": 2.5, "centre_eV": -3.14, "lower_mark_eV": -7.1, "upper_mark_eV": -0.7}, "Al 3p": {"electrons_per_atom": 2.2, "centre_eV": -3.51, "lower_mark_eV": -8.2, "upper_mark_eV": -0.8}}, "states_at_the_fermi_level_per_eV_per_atom": 0.45, "mean_states_per_eV_per_atom_in_ranges_from_the_fermi_level": {"−1.5 to 0 eV": 0.5, "−0.3 to 0 eV": 0.49, "0 to 0.3 eV": 0.42, "0 to 1.5 eV": 0.36}, "shares_at_the_fermi_level_percent": {"Sc 3d": 54, "Al 3p": 18, "Ga 4p": 18, "Ga 4s": 1, "the rest": 10}, "states_at_the_fermi_level_per_eV_per_atom_of_its_element": {"Sc 3d": 0.85, "Ga 4s": 0.015, "Ga 4p": 0.28, "Al 3p": 0.19}}, "ground_state": {"method": "r²SCAN", "program": "our DFT code", "energy_above_hull_meV_per_atom": 52, "magnetic_order": "none"}, "notes_on_the_results": {"notes": ["Within 1.5 eV of the Fermi level the density of states, per eV and atom and averaged over about 0.1 eV, is highest (0.56) at the lower end of that range. Within 1.5 eV of the Fermi level it is lowest (0.26) at +1.05 eV."]}, "run_times": {"this_property": ["Our DFT code, r²SCAN single point with density of states (7 atoms, 600 k-points, 3,564-point k-mesh for the density of states): 23 s on 16 vCPUs (AMD EPYC)."]}}